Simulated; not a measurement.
{"formula": "MgCd2S3", "space_group": "Imm2", "property": "lattice thermal conductivity", "of": {"temperature_K": 300}, "method": {"name": "the phonons' Boltzmann equation with three-phonon, four-phonon and isotope scattering, and wave-like tunnelling between branches, on forces from r²SCAN", "program": "The DFT code, phono3py 4.13 and FourPhonon 1.3, with our own scripts for the force constants", "known_error": "In our test of r²SCAN near 300 K on 44 crystals that are bonded in three dimensions, it lay typically 13% above single crystals' measured values and 50% above polycrystals', and one in ten was off by a factor of 2."}, "notes": ["Mg and Cd are ordered here on sites with like surroundings, over which a real sample may mix them at random. The conductivity is the ordered model's. Scattering by disorder is left out, so the disordered alloy's may be several times lower, above all where it mixes unlike masses.", "The conductivity is a mean over directions, for the perfect lattice as it is at 0 K, whether or not that survives to this temperature.", "The force constants were fitted to the forces in 244 randomly displaced supercells, with Born charges found by perturbation theory with r²SCAN.", "The strongest bonds set the cubic forces' share, which says little of a loosely held atom.", "The carriers' medians are weighted by the heat that each mode carries, and that of the free path needn't be the product of the other two. These medians follow whichever modes still carry the heat, so more scattering can raise them.", "Branches are counted from the lowest at each wavevector.", "The phonons' mesh has 2,210 wavevectors, and a listed mode's share of the heat is that of all its equivalent wavevectors together. The modes nearest Γ also stand for the longer waves that the mesh misses, so their shares, and those of the lowest frequencies, depend on the mesh. The four-phonon rates are sampled at random, so the lifetime and share of a mode that is scattered mostly that way can be far off.", "Tunnelling between branches is in the conductivity, and is left out of the shares of the heat and of the medians.", "The grains' walls are taken to scatter every phonon. The values by axis within one grain have the bulk crystal's tunnelling.", "An element's sites are numbered in the order in which the structure lists them.", "Wavevectors q are in the reciprocal axes of the conventional cell. After ≡ comes the shortest equivalent one.", "The remaining notes are on the crystal's structure and ground state.", "The gap in r²SCAN is typically 20 to 30% too narrow, by our tests."], "structure": {"cell": {"a": 4.107, "b": 12.308, "c": 5.796}, "sites": [["Mg", "2a", 0, 0, 0], ["Cd", "4d", 0, 0.3347, 0.0031], ["S", "2b", 0, 0.5, 0.2676], ["S", "4d", 0, 0.162, 0.2444]], "relaxed_in": "r²SCAN", "starting_structure": "a calculated one from the Alexandria database"}, "values": {"conductivity_W_per_m_K": 8.8, "conductivity_by_axis_W_per_m_K": {"a": 11, "b": 7.3, "c": 8.4}, "isotopically_pure_conductivity_W_per_m_K": 9.1, "conductivity_in_100_nm_grains_W_per_m_K": 4.0, "conductivity_by_axis_within_one_100_nm_grain_W_per_m_K": {"a": 5.7, "b": 3.0, "c": 3.3}, "frequency_below_which_heat_is_carried_in_100_nm_grains_cm-1": {"50%": 49, "90%": 135}, "percent_of_heat_by_the_lowest_three_branches_in_100_nm_grains": 64, "lattice_thermal_diffusivity_mm2_per_s": 5.7, "isochoric_heat_capacity_MJ_per_m3_K": 1.55, "heat_carriers": {"median_free_path_nm": 150, "median_speed_km_per_s": 2.3, "median_lifetime_ps": 64, "percent_of_heat_capacity_that_carries_half_the_heat": 0.76}, "frequency_below_which_heat_is_carried_cm-1": {"50%": 35, "90%": 95}, "percent_of_heat_by_frequency_cm-1": {"0 to 20": 17, "20 to 40": 44, "40 to 60": 22, "60 to 80": 5, "80 to 100": 3, "100 to 120": 2, "120 to 140": 3, "over 140": 4}, "percent_of_heat_by_branch": {"1": 25, "2": 32, "3": 24, "4": 5, "5": 3, "6": 1, "7 to 18": 10}, "modes_that_carry_the_most_heat": [{"branch": 3, "at": "q = (0, 0, 1/13)", "equivalent_wavevectors": 2, "frequency_cm-1": 19, "speed_km_per_s": 4.3, "lifetime_ps": 310, "percent_of_heat": 2.8}, {"branch": 3, "at": "q = (1/17, 0, 0)", "equivalent_wavevectors": 2, "frequency_cm-1": 22, "speed_km_per_s": 4.5, "lifetime_ps": 240, "percent_of_heat": 2.7}, {"branch": 3, "at": "q = (0, 1/5, 0)", "equivalent_wavevectors": 2, "frequency_cm-1": 25, "speed_km_per_s": 4.5, "lifetime_ps": 200, "percent_of_heat": 2.5}, {"branch": 2, "at": "q = (0, 0, 1/13)", "equivalent_wavevectors": 2, "frequency_cm-1": 12, "speed_km_per_s": 2.5, "lifetime_ps": 760, "percent_of_heat": 2.3}, {"branch": 3, "at": "q = (1/17, 0, 1/13)", "equivalent_wavevectors": 4, "frequency_cm-1": 32, "speed_km_per_s": 4.7, "lifetime_ps": 120, "percent_of_heat": 2.3}, {"branch": 3, "at": "q = (1/17, 1/5, 1/13)", "equivalent_wavevectors": 8, "frequency_cm-1": 38, "speed_km_per_s": 4.2, "lifetime_ps": 76, "percent_of_heat": 2.3}, {"branch": 3, "at": "q = (1/17, 1/5, 0)", "equivalent_wavevectors": 4, "frequency_cm-1": 31, "speed_km_per_s": 4.1, "lifetime_ps": 120, "percent_of_heat": 2.0}, {"branch": 3, "at": "q = (0, 1/5, 1/13)", "equivalent_wavevectors": 4, "frequency_cm-1": 36, "speed_km_per_s": 4.8, "lifetime_ps": 84, "percent_of_heat": 1.9}], "heat_capacity_weighted_anharmonic_linewidth_percent_of_frequency": 1.3, "cubic_forces_at_classical_thermal_displacements_percent_of_harmonic": 23, "four_phonon_percent_of_heat_carrying_phonons_scattering": 18, "tunnelling_percent_of_conductivity": 1}, "ground_state": {"method": "r²SCAN", "program": "dft", "energy_above_hull_meV_per_atom": 12, "magnetic_order": "none"}, "notes_on_the_results": {"notes": ["The conductivity would be 24% higher without four-phonon scattering, and 1% lower in the relaxation-time approximation.", "Our own correction for the longest sound waves, which phono3py's mesh samples poorly, gives 12% of the conductivity.", "By the fitted force constants, the lowest optical mode at Γ is 54 cm⁻¹, moving the atoms mostly along a, with 87% of its kinetic energy on Cd and 13% on S (13% on S2); and the lowest mode of the waves that double the cell, at the zone-boundary point q = (0, 0, 1) ≡ (0, 1, 0), is 36 cm⁻¹, moving the atoms mostly along a, with 82% of its kinetic energy on Cd and 18% on S (18% on S2). Under 40 cm⁻¹ the fit can be off by tens of cm⁻¹, and can hide a weak instability.", "A separate calculation of its harmonic spectrum, by frozen waves, found no imaginary mode at its own wavevectors."]}, "run_times": {"this_property": ["Drawing of randomly displaced supercells: 1 s on 4 vCPUs (Intel Xeon).", "r²SCAN single point, 244 runs: from 9 s (18 atoms, 12 k-points) to 33 s (30 atoms, 12 k-points) on 4 vCPUs (AMD EPYC), summing to 86 min.", "r²SCAN single point, 4 runs: from 11 s (18 atoms, 48 k-points) to 22 s (30 atoms, 32 k-points) on 16 vCPUs (AMD EPYC), summing to 62 s.", "r²SCAN DFPT permittivity and Born charges with their ground state (6 atoms, 120 k-points, further k-points of its own for the field's response): 19 s on 16 vCPUs (AMD EPYC).", "phono3py and FourPhonon, phonon Boltzmann transport with three-phonon scattering and randomly sampled four-phonon processes, after a fit of force constants to given forces (6 atoms, 2,210 three-phonon q-points): 6.7 min on 16 vCPUs (AMD EPYC).", "Together these used 7.9 vCPU-hours."]}}